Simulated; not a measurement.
{"formula": "RbMgPdCl6", "space_group": "C2", "property": "relaxed structure and formation energy", "method": {"name": "r²SCAN+rVV10", "program": "dft"}, "notes": ["A learned potential took the relaxation's first steps, and DFT finished it. No distortion of lower symmetry was looked for, except any that an order of spins or orbitals brings, so the crystal may be unstable against one.", "The hull is built from a list of measured and predicted phases of these elements, in the same method. Most of those were relaxed by a learned potential and then loosely by DFT, which in a few left the potential's cell as it was.", "In our tests the cohesive energies of 22 transition metals missed by 0.4 eV per atom on average, and a compound carries its elements' errors in proportion.", "A label such as Cl1 counts that element's sites, in the structure's order.", "Our list of phases has no other structure of this formula, so none was compared.", "Without a U, the gap in r²SCAN+rVV10 of a compound with moments on an open d shell can be several times too narrow.", "r²SCAN+rVV10 can choose the wrong magnetic order, or give one to a crystal that really has none."], "caution": "Some of these results are doubtful; see the notes after them.", "structure": {"cell": {"a": 6.457, "b": 10.68, "c": 7.342, "beta": 92.25}, "sites": [["Rb", "2a", 0, 0, 0], ["Mg", "2b", 0, 0.6678, 0.5], ["Pd", "2b", 0, 0.3259, 0.5], ["Cl", "4c", 0.1386, 0.4854, 0.6846], ["Cl", "4c", 0.1756, 0.175, 0.6803], ["Cl", "4c", 0.1869, 0.8091, 0.7073]], "relaxed_in": "r²SCAN+rVV10", "before_relaxation": {"source": "a calculated one from the Alexandria database", "space_group": "C2", "cell": {"a": 6.614, "b": 10.926, "c": 7.454, "beta": 91.94}, "sites": [["Rb", "2a", 0, 0, 0], ["Mg", "2b", 0, 0.6708, 0.5], ["Pd", "2b", 0, 0.3299, 0.5], ["Cl", "4c", 0.1313, 0.4882, 0.6831], ["Cl", "4c", 0.1748, 0.1818, 0.6783], ["Cl", "4c", 0.1852, 0.8076, 0.7071]]}}, "values": {"formation_energy_eV_per_atom": -1.538, "energy_above_hull_meV_per_atom": 73, "cohesive_energy_eV_per_atom": 3.2, "band_gap_eV": 0.75, "gap_is_direct": false, "least_direct_gap_eV": 0.79, "density_g_per_cm3": 2.82, "volume_Å3_per_atom": 28.11, "magnetic_order": "ferromagnetic", "kind_of_order_is_decided_in_this_method": false, "net_moment_μB_per_formula_unit": 1.0, "dimensions_of_bonding": 3, "is_polar": true, "nearest_neighbours_Å": {"Pd–Cl": 2.33, "Mg–Cl": 2.43, "Rb–Cl": 3.23}, "neighbours": {"Rb": "6 Cl (4 at 3.23 and 2 at 3.24 Å) [RbCl₆ octahedron, angles 74 to 110°]", "Mg": "6 Cl (2 at 2.43 and 4 at 2.52 Å) [MgCl₆ octahedron, angles 79 to 103°]", "Pd": "6 Cl (2 at 2.33, 2 at 2.35 and 2 at 2.58 Å)", "Cl1": "1 Pd at 2.33 Å, 1 Mg at 2.52 Å and 1 Rb at 3.23 Å", "Cl2": "1 Pd at 2.35 Å, 1 Mg at 2.52 Å and 1 Rb at 3.24 Å", "Cl3": "1 Mg at 2.43 Å, 1 Pd at 2.58 Å and 1 Rb at 3.23 Å"}, "shortest_distances_of_other_pairs_Å": {"Mg–Pd": 3.64}, "lowest_mixture_of_other_formulas": [{"formula": "Rb2PdCl6", "space_group": "Fm-3m", "share_of_atoms": 0.5, "formation_energy_eV_per_atom": -1.499, "structure_is_from": "the Materials Project"}, {"formula": "MgCl2", "space_group": "R-3m", "share_of_atoms": 0.333, "formation_energy_eV_per_atom": -2.229, "structure_is_from": "the Materials Project"}, {"formula": "PdCl2", "space_group": "P2_1/c", "share_of_atoms": 0.167, "formation_energy_eV_per_atom": -0.712, "structure_is_from": "the Materials Project"}], "energy_above_that_mixture_meV_per_atom": 73}, "notes_on_the_results": {"notes": ["Another state ties with parallel spins, which are shown by convention.", "The lowest orders that were compared lie within 1 meV per magnetic atom of each other, so in this method the crystal would order only below about 10 K, if at all, unless other pairs of spins couple more strongly.", "Through its 6 Cl, Mg shares edges with 3 Pd. Through its 6 Cl, Pd shares edges with 3 Mg. That count leaves out Rb.", "The formation energy is relative to bcc Rb, hcp Mg, fcc Pd (ferromagnetic in r²SCAN+rVV10, unlike the real metal; the moments lower that metal by about 10 meV per Pd atom) and Cl₂ molecules.", "The magnetic order is undecided, since the lowest states are too close to rank with confidence.", "The band gap is indirect, from the zone-boundary point k = (0, 0, 0.5) to a point near k = (0, 0.67, 0.5). Both edges of the gap belong to the majority spin. The least direct gap within one spin lies at a point near k = (0.01, 0.57, 0.49). Here k is in the reciprocal axes of the conventional cell."], "on_the_method": {"known_error": "On compounds with a large volume per atom in our tests, it missed measured formation enthalpies by 0.06 eV per atom and volumes by 1.7% on average. Its competing phases and elements may have used any of our builds. Put on one zero, their energies agreed within 0.13 meV per atom in nine of ten, but about one magnetic run in fifty ended in another state."}}, "run_times": {"relaxation_and_ground_state": ["The learned potential PET-MAD, first guess at the structure, which DFT may not use (9 atoms): 16 s on 4 vCPUs (Intel Xeon).", "r²SCAN+rVV10 single point, 5 runs (9 atoms): from 10 s (48 k-points, light settings) to 30 s (45 k-points, spin-polarised) on 4 vCPUs (Intel Xeon), summing to 1.7 min.", "r²SCAN+rVV10 single point, 9 runs (spin-polarised): from 11 s (18 atoms, 32 k-points, light settings) to 36 s (18 atoms, 96 k-points) on 16 vCPUs, summing to 2.6 min.", "r²SCAN+rVV10 relaxation (9 atoms, 72 k-points, spin-polarised, 7 steps): 27 s on 16 vCPUs (Intel Xeon).", "r²SCAN+rVV10 single point with band energies, 3 runs (9 atoms, 192 k-points, spin-polarised): from 17 s (bands at 21 k-points) to 50 s (bands at 169 k-points) on 16 vCPUs (Intel Xeon), summing to 89 s.", "Together these used 80 vCPU-minutes."]}}